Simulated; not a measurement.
{"material": "HfRh on α-Ga₂O₃(0001)", "family": "contacts to zinc oxide and gallium oxide", "design": {"semiconductor": "alpha-Ga2O3", "face": "(0001)", "contact": "HfRh"}, "name": "HfRh on α-Ga₂O₃(0001)", "semiconductor": "alpha-Ga2O3", "semiconductor_face": "(0001)", "contact": "HfRh", "contact_structure": "relaxed from COD 1522742", "contact_space_group": "Pm-3m", "spin": "none, so any magnetic order is left out", "terminating_element": null, "segregated_element": null, "method": "Periodic cells of alternating semiconductor and contact, each with two interfaces and its own orientation of the contact, which takes the strain. The learned potential PET-MAD chose each cell's endings and arrangement. Our DFT code then relaxed all but the semiconductor's middle in r²SCAN (PAW, 480 eV). A barrier joins r²SCAN's Fermi level to the bulk's HSE06 band edges through the electrostatic potential in that middle, with spin–orbit coupling in the valence edge. It and the interface energy are means of the cell's two interfaces. The interface energy is against the bulk semiconductor and the strained contact, whose strain energy is the learned potential's, at the chemical potentials given, which are in the middle of any range that is left free, and against the pure element for any added atoms. That with no reservoir has each cell at the potentials that favour it least, of those that the two crystals allow. A relaxation has settled once its forces are under 0.12 eV/Å and the next step promises under 0.03 eV, or once they are under 0.35 eV/Å and two steps have gained under 0.03 eV.", "check_against_measurements": {"summary": "This method failed its comparison with measurements on such contacts. Against published electron barriers of 28 contacts on ZnO and β-Ga₂O₃, it was 0.57 eV off (root mean square), and 0.28 eV too low on average. The difference between two contacts was 0.75 eV off, which is worse than the 0.25 eV of predicting none, as it makes barriers vary with the metal far more than measured ones do. Compounds and interface energies are unchecked. That comparison came before the search was made to favour stoichiometric faces, and a rerun of most of its cases was still worse than predicting none. The calculated gaps of ZnO and β-Ga₂O₃ are only 2.50 and 4.19 eV, against a measured 3.35 (as quoted in Allen's thesis, University of Canterbury, 2008) and 4.88 (as quoted by Mock et al., Physical Review B 96, 245205, 2017), so hole barriers are probably too low. So these values are this method's, and aren't known to be a real contact's.", "properties": {}}, "notes": ["every interface is clean and at 0 K; the search lets the outer 3 to 4 Å of each crystal mix, which for a reactive metal can take up most or all of the contact, as that may be only 11 Å thick", "the search is short and can miss the lowest arrangement, and the barriers have no image lowering or band bending", "the k-mesh is shifted to leave out the zone's centre, so states at a band's very edge aren't sampled; a negative barrier means that the Fermi level lies in the band, and its size is rough", "VASP supplied the band edges' small steps from the k-mesh to the true extrema, and the spin–orbit shift", "in choosing the cells, any more or less O than a stoichiometric face has was priced at whichever end of the semiconductor's range of chemical potentials favours it least"], "caution": "Some of these results are doubtful; see the notes after them.", "electron_barrier_eV": 0.4, "hole_barrier_eV": 4.22, "hse06_band_gap_eV": 4.62, "interface_energy_J_per_m2": -2.75, "interface_energy_with_no_reservoir_J_per_m2": -0.6, "values_are": "means over the cells", "cells_without_a_result": 0, "barrier_standard_error_eV": 0.29, "barrier_standard_error_is": "from the difference between a cell's two interfaces", "chemical_potentials_against_the_elements_eV": {"Ga": -2.59, "O": -1.72, "Hf": -0.87, "Rh": -0.87}, "cells": [{"contact_face": "(111)", "contact_strains_percent": [-6.2, -6.2], "area_angstrom2": 64.5, "formula": "Ga56Hf28O92Rh24", "electron_barrier_eV": 0.4, "hole_barrier_eV": 4.22, "interface_energy_J_per_m2": -2.75, "rough_electron_barriers_at_the_semiconductors_upper_and_lower_faces_from_the_field_in_its_middle_eV": [0.69, 0.11], "k_mesh": [4, 4, 1], "largest_force_eV_per_angstrom": 0.088, "relaxation_settled": true, "thickest_mixed_layer_angstrom": 2.1, "contact_atoms": 52, "contact_atoms_over_3.6_angstrom_from_the_semiconductors": 27, "structure_from_the_learned_potential": {"lattice_angstrom": [[0.0, 8.633, 0.0], [-7.476, -4.317, 0.0], [-1.112, 1.128, 37.07]], "species": ["Rh", "Rh", "Rh", "Rh", "Hf", "Hf", "Hf", "Hf", "Rh", "Rh", "Rh", "Ga", "Ga", "Rh", "Hf", "Hf", "Hf", "Hf", "O", "O", "O", "O", "O", "O", "O", "O", "O", "Ga", "Ga", "Ga", "Ga", "Ga", "Ga", "O", "O", "O", "O", "O", "O", "O", "O", "O", "Ga", "Ga", "Ga", "Ga", "Ga", "Ga", "O", "O", "O", "O", "O", "O", "O", "O", "O", "Ga", "Ga", "Ga", "Ga", "Ga", "Ga", "O", "O", "O", "O", "O", "O", "O", "O", "O", "Ga", "Ga", "Ga", "Ga", "Ga", "Ga", "O", "O", "O", "O", "O", "O", "O", "O", "O", "Ga", "Ga", "Ga", "Ga", "Ga", "Ga", "O", "O", "O", "O", "O", "O", "O", "O", "O", "Ga", "Ga", "Ga", "Ga", "Ga", "Ga", "O", "O", "O", "O", "O", "O", "O", "O", "O", "Ga", "Ga", "Ga", "Ga", "Ga", "Ga", "O", "O", "O", "O", "O", "O", "O", "O", "O", "Ga", "Ga", "Ga", "Ga", "Ga", "Ga", "O", "O", "O", "O", "O", "O", "O", "O", "O", "Ga", "Ga", "Ga", "Ga", "Ga", "Ga", "O", "O", "O", "O", "O", "O", "O", "O", "O", "Hf", "Hf", "Hf", "Hf", "O", "O", "Rh", "Rh", "Rh", "Rh", "Hf", "Hf", "Hf", "Hf", "Rh", "Rh", "Rh", "Rh", "Hf", "Hf", "Hf", "Hf", "Rh", "Rh", "Rh", "Rh", "Hf", "Hf", "Hf", "Hf", "Rh", "Rh", "Rh", "Rh", "Hf", "Hf", "Hf", "Hf"], "cartesian_positions_angstrom": [[-5.998, -2.727, -16.649], [-2.325, 3.778, -16.676], [-6.056, 1.729, -16.784], [-2.285, -0.485, -16.58], [-1.094, 5.925, -15.566], [-4.593, -0.208, -15.308], [-4.594, 3.505, -15.28], [-1.632, 1.692, -14.99], [-7.27, -0.538, -14.914], [-3.57, 5.936, -14.718], [0.063, 8.175, -14.66], [-6.053, -2.587, -14.195], [-6.315, 1.683, -13.964], [-3.771, 1.604, -13.52], [-2.262, -1.261, -12.957], [-2.561, 4.112, -12.417], [-5.182, -0.336, -12.101], [-7.061, 4.418, -12.062], [-1.575, 5.806, -11.732], [-1.48, 0.009, -11.447], [-6.306, -2.492, -11.373], [-4.189, 4.232, -11.303], [-1.54, 2.836, -11.3], [-4.151, 1.315, -11.26], [-3.714, -1.464, -11.233], [-6.466, 2.782, -11.204], [-6.817, -0.004, -11.158], [-2.439, 1.438, -10.396], [-0.1, 5.799, -10.368], [-4.831, 5.704, -10.266], [-4.956, 2.781, -9.943], [-7.453, -1.387, -9.928], [-2.557, -1.386, -9.634], [-0.884, 1.434, -9.123], [-0.8, 7.115, -9.105], [-5.714, 4.41, -9.065], [-3.246, 2.729, -9.037], [-5.682, -1.542, -9.027], [-0.797, 4.464, -9.029], [-3.405, 5.732, -8.978], [-3.238, 0.179, -8.975], [-5.978, 1.451, -8.968], [-7.434, 4.342, -8.164], [-2.478, 4.26, -8.128], [-5.02, 0.025, -8.115], [-2.512, 1.434, -7.527], [-7.463, 1.419, -7.529], [-4.981, -2.867, -7.49], [-1.504, -0.007, -6.802], [-6.726, 3.018, -6.787], [-1.724, 2.988, -6.778], [-4.001, 4.304, -6.768], [-4.2, -1.301, -6.768], [-6.722, -2.997, -6.776], [-1.73, 5.634, -6.769], [-6.502, -0.022, -6.747], [-4.241, 1.313, -6.745], [-0.004, 2.872, -5.886], [-2.476, -1.438, -5.893], [-4.992, 2.88, -5.898], [-4.979, 0.001, -5.28], [-7.477, -4.32, -5.306], [-2.497, 4.321, -5.287], [-3.235, -0.124, -4.517], [-0.763, 1.565, -4.525], [-3.468, 2.871, -4.517], [-5.736, 4.194, -4.526], [-3.255, 5.888, -4.516], [-5.958, -1.448, -4.516], [-0.756, 4.189, -4.516], [-5.752, 1.573, -4.517], [-0.974, 7.189, -4.521], [-2.492, 1.439, -3.657], [-4.984, -2.878, -3.657], [0.0, 5.755, -3.657], [0.0, 2.878, -3.064], [-2.492, -1.439, -3.064], [-4.984, 2.878, -3.064], [-6.72, 0.128, -2.24], [-1.736, 2.75, -2.24], [-6.498, -2.878, -2.24], [-1.736, 0.128, -2.24], [-4.228, -1.567, -2.24], [-1.513, 5.755, -2.24], [-4.228, 4.445, -2.24], [-6.72, 2.75, -2.24], [-4.005, 1.439, -2.24], [-4.984, 0.0, -1.417], [-7.476, -4.316, -1.417], [-2.492, 4.316, -1.417], [-2.492, 1.439, -0.823], [-4.984, 5.755, -0.823], [-7.476, 1.439, -0.823], [-0.757, 1.311, 0.0], [-5.741, -1.311, 0.0], [-0.979, 4.316, 0.0], [-3.249, 5.627, 0.0], [-0.757, 7.322, 0.0], [-3.471, 0.0, 0.0], [-5.741, 1.311, 0.0], [-3.249, 3.006, 0.0], [-5.963, 4.316, 0.0], [0.0, 2.878, 0.823], [-2.492, -1.439, 0.823], [-4.984, 2.878, 0.823], [-4.984, 0.0, 1.417], [-7.476, -4.316, 1.417], [-2.492, 4.316, 1.417], [-4.228, 1.567, 2.24], [-6.72, -0.128, 2.24], [-4.005, -1.439, 2.24], [-6.72, -2.75, 2.24], [-1.736, -0.128, 2.24], [-6.498, 2.878, 2.24], [-1.736, 5.884, 2.24], [-4.228, 4.188, 2.24], [-1.513, 2.878, 2.24], [-2.492, 1.439, 3.064], [-4.984, -2.878, 3.064], [0.0, 5.755, 3.064], [0.0, 2.878, 3.657], [-2.492, -1.439, 3.657], [-4.984, 2.878, 3.657], [-5.757, -1.561, 4.56], [-3.242, 0.112, 4.521], [-5.965, 1.451, 4.511], [-0.759, 7.077, 4.504], [-5.735, 4.465, 4.524], [-0.955, 1.425, 4.537], [-3.253, 2.728, 4.47], [-0.742, 4.443, 4.518], [-3.469, 5.769, 4.496], [-4.975, 0.017, 5.316], [-7.46, -4.334, 5.309], [-2.51, 4.309, 5.242], [-2.518, 1.376, 5.893], [-4.943, -2.867, 5.922], [0.011, 5.831, 5.9], [-1.762, 2.977, 6.626], [-4.006, 4.309, 6.714], [-4.223, 1.316, 6.76], [-6.687, 3.046, 6.766], [-6.433, 0.067, 6.767], [-1.676, 5.652, 6.76], [-4.212, -1.34, 6.825], [-1.516, -0.003, 6.838], [-6.712, -2.938, 6.897], [-0.035, 2.987, 7.272], [-4.95, 2.888, 7.624], [-2.44, 7.155, 7.806], [-2.355, 4.289, 8.028], [-4.978, -0.069, 8.152], [-0.078, 0.101, 8.161], [-0.66, 3.889, 8.818], [-3.4, 2.999, 8.924], [-3.068, 5.716, 8.945], [-3.3, -0.192, 9.02], [-5.855, 4.099, 9.079], [-0.768, 7.233, 9.137], [-5.455, 1.49, 9.176], [-5.777, -1.541, 9.329], [-0.978, 1.371, 9.444], [-2.947, 1.471, 10.023], [-4.687, 5.572, 10.045], [-6.765, 2.51, 10.34], [-0.047, 2.93, 10.486], [-7.258, 0.617, 11.148], [-3.652, -1.878, 11.327], [-6.1, 4.909, 12.378], [-2.161, 2.77, 12.381], [-1.972, 7.051, 12.495], [-5.626, 0.67, 12.548], [-0.834, 4.902, 12.983], [-4.624, -1.675, 13.032], [-4.592, 2.96, 13.05], [-1.013, 0.642, 12.972], [-7.112, 2.782, 14.144], [-7.152, -1.528, 14.193], [-3.406, 0.641, 14.253], [-3.411, 4.901, 14.458], [-6.112, 4.913, 15.286], [-2.053, 7.189, 15.191], [-5.874, 0.695, 15.156], [-2.111, 2.661, 15.262], [-4.667, -1.536, 15.892], [-0.948, 0.548, 16.742], [-4.702, 2.846, 16.298], [-0.908, 4.915, 16.018], [-7.174, 2.58, 17.438], [-3.411, 5.151, 17.274], [-6.971, -1.371, 17.332], [-3.597, 0.459, 17.363], [-5.936, 4.924, 18.42], [-2.163, 7.119, 18.658], [-5.892, 0.627, 18.878], [-2.179, 2.871, 17.951], [-0.98, 4.772, 19.507], [-4.506, 2.81, 19.321], [-0.998, 0.793, 19.471], [-4.698, -1.585, 19.557]]}, "structure_relaxed_in_r2scan": {"lattice_angstrom": [[0.0, 8.633, 0.0], [-7.476, -4.317, 0.0], [-1.068, 1.338, 36.932]], "species": ["Rh", "Rh", "Rh", "Rh", "Hf", "Hf", "Hf", "Hf", "Rh", "Rh", "Rh", "Ga", "Ga", "Rh", "Hf", "Hf", "Hf", "Hf", "O", "O", "O", "O", "O", "O", "O", "O", "O", "Ga", "Ga", "Ga", "Ga", "Ga", "Ga", "O", "O", "O", "O", "O", "O", "O", "O", "O", "Ga", "Ga", "Ga", "Ga", "Ga", "Ga", "O", "O", "O", "O", "O", "O", "O", "O", "O", "Ga", "Ga", "Ga", "Ga", "Ga", "Ga", "O", "O", "O", "O", "O", "O", "O", "O", "O", "Ga", "Ga", "Ga", "Ga", "Ga", "Ga", "O", "O", "O", "O", "O", "O", "O", "O", "O", "Ga", "Ga", "Ga", "Ga", "Ga", "Ga", "O", "O", "O", "O", "O", "O", "O", "O", "O", "Ga", "Ga", "Ga", "Ga", "Ga", "Ga", "O", "O", "O", "O", "O", "O", "O", "O", "O", "Ga", "Ga", "Ga", "Ga", "Ga", "Ga", "O", "O", "O", "O", "O", "O", "O", "O", "O", "Ga", "Ga", "Ga", "Ga", "Ga", "Ga", "O", "O", "O", "O", "O", "O", "O", "O", "O", "Ga", "Ga", "Ga", "Ga", "Ga", "Ga", "O", "O", "O", "O", "O", "O", "O", "O", "O", "Hf", "Hf", "Hf", "Hf", "O", "O", "Rh", "Rh", "Rh", "Rh", "Hf", "Hf", "Hf", "Hf", "Rh", "Rh", "Rh", "Rh", "Hf", "Hf", "Hf", "Hf", "Rh", "Rh", "Rh", "Rh", "Hf", "Hf", "Hf", "Hf", "Rh", "Rh", "Rh", "Rh", "Hf", "Hf", "Hf", "Hf"], "cartesian_positions_angstrom": [[-6.016, -2.752, -16.563], [-2.323, 3.774, -16.592], [-6.045, 1.728, -16.693], [-2.278, -0.489, -16.598], [-1.075, 5.936, -15.532], [-4.591, -0.216, -15.289], [-4.551, 3.465, -15.134], [-1.622, 1.688, -14.954], [-7.246, -0.547, -14.831], [-3.557, 5.915, -14.703], [0.079, 8.184, -14.597], [-6.019, -2.605, -14.14], [-6.31, 1.668, -13.908], [-3.727, 1.584, -13.453], [-2.331, -1.23, -12.99], [-2.558, 4.078, -12.38], [-5.241, -0.319, -12.083], [-7.152, 4.422, -12.009], [-1.657, 5.852, -11.601], [-1.569, -0.064, -11.288], [-6.362, -2.51, -11.304], [-4.177, 4.192, -11.22], [-1.555, 2.831, -11.186], [-4.222, 1.312, -11.122], [-3.81, -1.47, -11.204], [-6.527, 2.821, -11.12], [-6.845, 0.001, -11.064], [-2.487, 1.427, -10.357], [-0.148, 5.806, -10.353], [-4.828, 5.7, -10.268], [-4.967, 2.766, -9.947], [-7.478, -1.398, -9.892], [-2.516, -1.378, -9.756], [-0.912, 1.433, -9.022], [-0.807, 7.086, -9.004], [-5.702, 4.421, -8.993], [-3.263, 2.723, -8.957], [-5.707, -1.552, -8.958], [-0.8, 4.458, -8.952], [-3.405, 5.769, -8.954], [-3.215, 0.132, -8.913], [-5.979, 1.462, -8.894], [-7.434, 4.326, -8.15], [-2.502, 4.278, -8.129], [-5.002, 0.026, -8.128], [-2.494, 1.436, -7.531], [-7.469, 1.414, -7.534], [-4.993, -2.858, -7.515], [-1.501, 0.003, -6.734], [-6.732, 3.012, -6.734], [-1.738, 2.997, -6.722], [-4.004, 4.324, -6.729], [-4.219, -1.306, -6.712], [-6.718, -3.005, -6.721], [-1.728, 5.627, -6.707], [-6.499, -0.013, -6.699], [-4.223, 1.304, -6.698], [-0.005, 2.874, -5.888], [-2.482, -1.437, -5.897], [-4.988, 2.879, -5.907], [-4.982, -0.001, -5.293], [-7.479, -4.322, -5.306], [-2.494, 4.323, -5.294], [-3.245, -0.129, -4.479], [-0.753, 1.564, -4.483], [-3.472, 2.878, -4.485], [-5.741, 4.189, -4.49], [-3.248, 5.885, -4.477], [-5.964, -1.444, -4.481], [-0.76, 4.186, -4.478], [-5.743, 1.572, -4.483], [-0.98, 7.193, -4.483], [-2.492, 1.439, -3.657], [-4.984, -2.878, -3.657], [0.0, 5.755, -3.657], [0.0, 2.878, -3.064], [-2.492, -1.439, -3.064], [-4.984, 2.878, -3.064], [-6.72, 0.128, -2.24], [-1.736, 2.75, -2.24], [-6.498, -2.878, -2.24], [-1.736, 0.128, -2.24], [-4.228, -1.567, -2.24], [-1.513, 5.755, -2.24], [-4.228, 4.445, -2.24], [-6.72, 2.75, -2.24], [-4.005, 1.439, -2.24], [-4.984, 0.0, -1.417], [-7.476, -4.316, -1.417], [-2.492, 4.316, -1.417], [-2.492, 1.439, -0.823], [-4.984, 5.755, -0.823], [-7.476, 1.439, -0.823], [-0.757, 1.311, 0.0], [-5.741, -1.311, 0.0], [-0.979, 4.316, 0.0], [-3.249, 5.627, 0.0], [-0.757, 7.322, 0.0], [-3.471, 0.0, 0.0], [-5.741, 1.311, 0.0], [-3.249, 3.006, 0.0], [-5.963, 4.316, 0.0], [0.0, 2.878, 0.823], [-2.492, -1.439, 0.823], [-4.984, 2.878, 0.823], [-4.984, 0.0, 1.417], [-7.476, -4.316, 1.417], [-2.492, 4.316, 1.417], [-4.228, 1.567, 2.24], [-6.72, -0.128, 2.24], [-4.005, -1.439, 2.24], [-6.72, -2.75, 2.24], [-1.736, -0.128, 2.24], [-6.498, 2.878, 2.24], [-1.736, 5.884, 2.24], [-4.228, 4.188, 2.24], [-1.513, 2.878, 2.24], [-2.492, 1.439, 3.064], [-4.984, -2.878, 3.064], [0.0, 5.755, 3.064], [0.0, 2.878, 3.657], [-2.492, -1.439, 3.657], [-4.984, 2.878, 3.657], [-5.746, -1.563, 4.509], [-3.244, 0.118, 4.482], [-5.966, 1.437, 4.473], [-0.756, 7.071, 4.466], [-5.747, 4.464, 4.477], [-0.962, 1.419, 4.491], [-3.245, 2.737, 4.437], [-0.75, 4.444, 4.476], [-3.47, 5.763, 4.464], [-4.969, 0.008, 5.324], [-7.467, -4.338, 5.303], [-2.509, 4.313, 5.26], [-2.519, 1.385, 5.891], [-4.946, -2.872, 5.919], [0.013, 5.81, 5.9], [-1.743, 2.973, 6.607], [-4.016, 4.293, 6.66], [-4.233, 1.321, 6.705], [-6.687, 3.036, 6.7], [-6.451, 0.034, 6.721], [-1.693, 5.64, 6.706], [-4.216, -1.329, 6.768], [-1.517, -0.009, 6.776], [-6.726, -2.952, 6.812], [-0.027, 2.958, 7.337], [-4.967, 2.88, 7.62], [-2.434, 7.159, 7.802], [-2.342, 4.288, 8.032], [-5.006, -0.08, 8.152], [-0.082, 0.106, 8.128], [-0.66, 3.918, 8.814], [-3.415, 2.996, 8.878], [-3.118, 5.726, 8.862], [-3.308, -0.168, 8.96], [-5.874, 4.096, 9.007], [-0.801, 7.229, 9.042], [-5.521, 1.502, 9.086], [-5.81, -1.567, 9.224], [-0.975, 1.404, 9.308], [-2.91, 1.479, 9.977], [-4.709, 5.564, 10.014], [-6.823, 2.506, 10.305], [-0.046, 2.918, 10.508], [-7.264, 0.602, 11.108], [-3.652, -1.883, 11.271], [-6.133, 4.935, 12.293], [-2.203, 2.769, 12.329], [-1.924, 7.069, 12.411], [-5.634, 0.618, 12.485], [-0.869, 4.906, 12.93], [-4.633, -1.683, 12.965], [-4.662, 2.913, 12.962], [-1.022, 0.671, 12.968], [-7.116, 2.809, 14.159], [-7.194, -1.555, 14.212], [-3.423, 0.643, 14.25], [-3.472, 4.888, 14.332], [-6.027, 4.922, 15.226], [-2.125, 7.165, 15.077], [-5.879, 0.699, 15.094], [-2.214, 2.732, 15.2], [-4.687, -1.543, 15.895], [-0.976, 0.644, 16.388], [-4.716, 2.835, 16.352], [-0.941, 4.935, 15.834], [-7.264, 2.626, 17.323], [-3.309, 5.213, 17.188], [-7.023, -1.202, 17.234], [-3.577, 0.52, 17.303], [-5.93, 5.058, 18.073], [-2.126, 7.296, 18.652], [-5.863, 0.812, 18.805], [-2.168, 2.901, 17.964], [-0.949, 4.93, 19.452], [-4.541, 3.038, 19.231], [-0.887, 0.93, 19.328], [-4.708, -1.473, 19.417]]}}], "notes_on_the_results": {"notes": ["in cell 1 one or more of the contact's atoms have at least four O neighbours, as in their oxide, which the mixed layer's thickness can miss; the barrier is that of this reacted interface", "in cell 1 the two interfaces together hold much more O than the semiconductor's formula gives, as the search could add and remove atoms; a real contact with less O to draw on could have another barrier", "at electron barriers under 0.27 eV the Fermi level is inside r²SCAN's own conduction band, whose electrons may hold the barrier up", "in its cell the two crystals have mixed, so the interface isn't abrupt: the barrier there is that of the mixed layer found, and not of the contact's own crystal and face, and the interface energy includes the heat of that reaction, as far as this thin cell and short search let it go", "the search could add or remove atoms at the chemical potentials given, as if from a reservoir, and the interface energy includes what that gained; had the two crystals been their only source, with pure elements left over, the same cells would give −0.60 J/m², or less if those elements reacted in turn"]}, "run_times": ["structure search with the learned potential PET-MAD (200 atoms): 1,224 s on 16 vCPUs (AMD EPYC).", "r²SCAN relaxation in our DFT code (200 atoms): 502 s on 16 vCPUs (AMD EPYC).", "r²SCAN single point in our DFT code (200 atoms): 3,052 s on 16 vCPUs (AMD EPYC)."]}